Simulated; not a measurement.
{"series": "F at the O vacancy of monoclinic HfO₂ in a stack of monoclinic HfO₂(001) on amorphous SiO₂, by its depth at interface 1, monoclinic HfO₂(001) under amorphous SiO₂", "what_changes": "its depth, and with it the local bonds and strain, which differ from site to site", "about": "These values are gathered from the members' own records, and the series may have further members that aren't given here. A pair of members is compared in the methods that have both. The methods disagree on it if two put it in opposite orders, each by more than any stated margin, and it's otherwise too close to tell if one is within that margin. Signs are counted likewise. A percentage is null where the mean size is within the margin. Agreement between methods doesn't show that they're right.", "quantities": [{"quantity": "the binding energy against the free atoms or radicals, in eV, with the Fermi level at mid-gap in monoclinic HfO₂", "methods_and_checks": ["Plane-wave PAW DFT, with waves that fade out about a cutoff of 510 eV and end at 561, the one k-point (¼, ¼, ¼) and 0.01 eV of Gaussian smearing. The meta-GGA r²SCAN and the screened hybrid HSE06 each relaxed all the atoms, at a fixed lattice. The learned potential PET-MAD proposed the forms. Each defect is in its lowest held charge, and a group such as OH is whole unless a note says otherwise. A layer's band edges are calculated apart, in the same functional on a k-mesh, and lined up by the potential at its inner atoms. They are the bulk material's, and lack a thin layer's confinement, though a monolayer's are those of the lone sheet. A crystal's have r²SCAN's shift from spin–orbit coupling, which nothing else has, and a glass's lie in the tails of its bands. Against 10 measured activation energies of H₂'s reaction with dangling bonds and of the H's loss, with zero-point terms, HSE06 was 0.35 eV off on average (16% of their size). That missed our marks, but beat predicting no change between like cases. The others' mean misses were: HISS 0.36 eV (17%), r²SCAN 0.39 eV (18%). At the Si and Ge of a channel, its barriers counted from H₂ in the gas were on average 0.33 eV too low (21%), and its energies to free an H atom 0.48 eV too high (18%). Some of the measured barriers count from H₂ dissolved in the oxide, which could move that first error by 0.1 eV (6%) either way. Those are all in Si, SiGe, SiC or SiO₂, and no other material's, passivant's or step's energy was checked. r²SCAN's anharmonic X–H stretches were on average 2.6% from 12 measured ones, some of them on free surfaces. That failed our check, as it did no better between like cases than predicting no change. Against 10 measured levels of dangling bonds at Si and SiC under SiO₂, HSE06 was 0.58 eV off on average (28% of the gap). That failed our check, as it did no better between like cases than predicting no change. On Si its +1/0 levels were on average 0.31 eV too low (28%), and its 0/−1 levels 0.13 eV too high (12%). On SiC those of a C adatom over a second-layer C, which may not be the measured centre, were 2.01 eV too high (62%). Against 46 measured levels of main-group defects in bulk crystals, placed in the middle of such stacks' channels, HSE06 gave a value for 43, and was 0.13 eV off on average (7% of the gap). That missed our marks, but beat predicting no change between like cases. Against 24 measured levels of transition metals placed likewise, HSE06 was 0.18 eV off on average (13% of the gap). That passed our check. Against 9 measured levels in insulators, which are less surely assigned, HSE06 gave a value for 7, and was 0.54 eV off on average (8% of the insulator's calculated gap), mostly too low. That missed our marks, but beat predicting no change between like cases. Against 36 measured valence offsets at insulators, HSE06 was 0.73 eV off on average (36% of their size), mostly too low. That missed our marks, but beat predicting no change between like cases. HSE06's isotropic hyperfine couplings were a median of 22% from 9 measured ones. That missed our marks, but beat predicting no change between like cases. For monoclinic HfO₂(001) on amorphous SiO₂, the HSE06 barrier for holes from monoclinic HfO₂ into amorphous SiO₂, as a mean over its interfaces, is 0.44 eV (43%) under the median of 2 laboratories' measurements."], "members": [{"member": "at a depth of 0.7 Å (O191, which was bonded to two Hf)", "note": "At mid-gap HSE06 has the charge +2 when bare, and +1 with the passivant. With the passivant: In HSE06's charge 0 and −1 the defect's rebonding has left Si161 short of a bond, about 4 Å away and 1.7 Å into the amorphous SiO₂ from interface 1, monoclinic HfO₂(001) under amorphous SiO₂. In charge 0 an unpaired electron is centred there. A carrier on such an atom counts as staying at the defect, but the place given and the model of the images don't follow it there. ", "HSE06": 5.7, "HISS": 5.77, "r²SCAN": 6.22}, {"member": "at a depth of 1.5 Å (O129, which was bonded to three Hf)", "note": "At mid-gap HSE06 has the charge +2 when bare, and +1 with the passivant. ", "HSE06": 6.72, "HISS": 6.81, "r²SCAN": 7.23}, {"member": "at a depth of 2.5 Å (O114, which was bonded to four Hf)", "note": "At mid-gap HSE06 has the charge +2 when bare, and +1 with the passivant.", "HSE06": 5.86, "HISS": 5.95, "r²SCAN": 6.44}, {"member": "at a depth of 5.9 Å (O52, which was bonded to three Hf)", "note": "At mid-gap HSE06 has the charge +2 when bare, and +1 with the passivant.", "HSE06": 6.25, "HISS": 6.34, "r²SCAN": 6.79}], "agreement": {"margin": 0.05, "all methods": {"on_each_member's_sign": {"agree": 4, "disagree": 0}, "on_each_pair's_order": {"agree": 6, "disagree": 0}}, "HISS against HSE06": {"on_each_member's_sign": {"agree": 4, "disagree": 0}, "on_each_pair's_order": {"agree": 6, "disagree": 0}, "mean_difference": 0.085, "mean_absolute_difference_as_percent_of_the_mean_size": 1.4, "mean_absolute_difference_in_changes_between_members_as_percent_of_their_mean_size": 1.7}, "r²SCAN against HSE06": {"on_each_member's_sign": {"agree": 4, "disagree": 0}, "on_each_pair's_order": {"agree": 6, "disagree": 0}, "mean_difference": 0.538, "mean_absolute_difference_as_percent_of_the_mean_size": 8.8, "mean_absolute_difference_in_changes_between_members_as_percent_of_their_mean_size": 6.7}}}, {"quantity": "the energy that passivation takes up, in eV, with atoms exchanged with their elements and the Fermi level at mid-gap in monoclinic HfO₂", "methods_and_checks": ["Plane-wave PAW DFT, with waves that fade out about a cutoff of 510 eV and end at 561, the one k-point (¼, ¼, ¼) and 0.01 eV of Gaussian smearing. The meta-GGA r²SCAN and the screened hybrid HSE06 each relaxed all the atoms, at a fixed lattice. The learned potential PET-MAD proposed the forms. Each defect is in its lowest held charge, and a group such as OH is whole unless a note says otherwise. A layer's band edges are calculated apart, in the same functional on a k-mesh, and lined up by the potential at its inner atoms. They are the bulk material's, and lack a thin layer's confinement, though a monolayer's are those of the lone sheet. A crystal's have r²SCAN's shift from spin–orbit coupling, which nothing else has, and a glass's lie in the tails of its bands. Against 10 measured activation energies of H₂'s reaction with dangling bonds and of the H's loss, with zero-point terms, HSE06 was 0.35 eV off on average (16% of their size). That missed our marks, but beat predicting no change between like cases. The others' mean misses were: HISS 0.36 eV (17%), r²SCAN 0.39 eV (18%). At the Si and Ge of a channel, its barriers counted from H₂ in the gas were on average 0.33 eV too low (21%), and its energies to free an H atom 0.48 eV too high (18%). Some of the measured barriers count from H₂ dissolved in the oxide, which could move that first error by 0.1 eV (6%) either way. Those are all in Si, SiGe, SiC or SiO₂, and no other material's, passivant's or step's energy was checked. r²SCAN's anharmonic X–H stretches were on average 2.6% from 12 measured ones, some of them on free surfaces. That failed our check, as it did no better between like cases than predicting no change. Against 10 measured levels of dangling bonds at Si and SiC under SiO₂, HSE06 was 0.58 eV off on average (28% of the gap). That failed our check, as it did no better between like cases than predicting no change. On Si its +1/0 levels were on average 0.31 eV too low (28%), and its 0/−1 levels 0.13 eV too high (12%). On SiC those of a C adatom over a second-layer C, which may not be the measured centre, were 2.01 eV too high (62%). Against 46 measured levels of main-group defects in bulk crystals, placed in the middle of such stacks' channels, HSE06 gave a value for 43, and was 0.13 eV off on average (7% of the gap). That missed our marks, but beat predicting no change between like cases. Against 24 measured levels of transition metals placed likewise, HSE06 was 0.18 eV off on average (13% of the gap). That passed our check. Against 9 measured levels in insulators, which are less surely assigned, HSE06 gave a value for 7, and was 0.54 eV off on average (8% of the insulator's calculated gap), mostly too low. That missed our marks, but beat predicting no change between like cases. Against 36 measured valence offsets at insulators, HSE06 was 0.73 eV off on average (36% of their size), mostly too low. That missed our marks, but beat predicting no change between like cases. HSE06's isotropic hyperfine couplings were a median of 22% from 9 measured ones. That missed our marks, but beat predicting no change between like cases. For monoclinic HfO₂(001) on amorphous SiO₂, the HSE06 barrier for holes from monoclinic HfO₂ into amorphous SiO₂, as a mean over its interfaces, is 0.44 eV (43%) under the median of 2 laboratories' measurements."], "members": [{"member": "at a depth of 0.7 Å (O191, which was bonded to two Hf)", "note": "At mid-gap HSE06 has the charge +2 when bare, and +1 with the passivant. With the passivant: In HSE06's charge 0 and −1 the defect's rebonding has left Si161 short of a bond, about 4 Å away and 1.7 Å into the amorphous SiO₂ from interface 1, monoclinic HfO₂(001) under amorphous SiO₂. In charge 0 an unpaired electron is centred there. A carrier on such an atom counts as staying at the defect, but the place given and the model of the images don't follow it there. ", "HSE06": -4.93, "HISS": -5.12, "r²SCAN": -5.36}, {"member": "at a depth of 1.5 Å (O129, which was bonded to three Hf)", "note": "At mid-gap HSE06 has the charge +2 when bare, and +1 with the passivant. ", "HSE06": -5.94, "HISS": -6.16, "r²SCAN": -6.37}, {"member": "at a depth of 2.5 Å (O114, which was bonded to four Hf)", "note": "At mid-gap HSE06 has the charge +2 when bare, and +1 with the passivant.", "HSE06": -5.08, "HISS": -5.3, "r²SCAN": -5.59}, {"member": "at a depth of 5.9 Å (O52, which was bonded to three Hf)", "note": "At mid-gap HSE06 has the charge +2 when bare, and +1 with the passivant.", "HSE06": -5.47, "HISS": -5.69, "r²SCAN": -5.93}], "agreement": {"margin": 0.05, "all methods": {"on_each_member's_sign": {"agree": 4, "disagree": 0}, "on_each_pair's_order": {"agree": 6, "disagree": 0}}, "HISS against HSE06": {"on_each_member's_sign": {"agree": 4, "disagree": 0}, "on_each_pair's_order": {"agree": 6, "disagree": 0}, "mean_difference": -0.213, "mean_absolute_difference_as_percent_of_the_mean_size": 4.0, "mean_absolute_difference_in_changes_between_members_as_percent_of_their_mean_size": 2.6}, "r²SCAN against HSE06": {"on_each_member's_sign": {"agree": 4, "disagree": 0}, "on_each_pair's_order": {"agree": 6, "disagree": 0}, "mean_difference": -0.458, "mean_absolute_difference_as_percent_of_the_mean_size": 8.5, "mean_absolute_difference_in_changes_between_members_as_percent_of_their_mean_size": 7.9}}}, {"quantity": "the level +1/0 with the passivant, in eV over the valence edge of monoclinic HfO₂", "methods_and_checks": ["Plane-wave PAW DFT, with waves that fade out about a cutoff of 510 eV and end at 561, the one k-point (¼, ¼, ¼) and 0.01 eV of Gaussian smearing. The meta-GGA r²SCAN and the screened hybrid HSE06 each relaxed all the atoms, at a fixed lattice. The learned potential PET-MAD proposed the forms. Each defect is in its lowest held charge, and a group such as OH is whole unless a note says otherwise. A layer's band edges are calculated apart, in the same functional on a k-mesh, and lined up by the potential at its inner atoms. They are the bulk material's, and lack a thin layer's confinement, though a monolayer's are those of the lone sheet. A crystal's have r²SCAN's shift from spin–orbit coupling, which nothing else has, and a glass's lie in the tails of its bands. Against 10 measured activation energies of H₂'s reaction with dangling bonds and of the H's loss, with zero-point terms, HSE06 was 0.35 eV off on average (16% of their size). That missed our marks, but beat predicting no change between like cases. The others' mean misses were: HISS 0.36 eV (17%), r²SCAN 0.39 eV (18%). At the Si and Ge of a channel, its barriers counted from H₂ in the gas were on average 0.33 eV too low (21%), and its energies to free an H atom 0.48 eV too high (18%). Some of the measured barriers count from H₂ dissolved in the oxide, which could move that first error by 0.1 eV (6%) either way. Those are all in Si, SiGe, SiC or SiO₂, and no other material's, passivant's or step's energy was checked. r²SCAN's anharmonic X–H stretches were on average 2.6% from 12 measured ones, some of them on free surfaces. That failed our check, as it did no better between like cases than predicting no change. Against 10 measured levels of dangling bonds at Si and SiC under SiO₂, HSE06 was 0.58 eV off on average (28% of the gap). That failed our check, as it did no better between like cases than predicting no change. On Si its +1/0 levels were on average 0.31 eV too low (28%), and its 0/−1 levels 0.13 eV too high (12%). On SiC those of a C adatom over a second-layer C, which may not be the measured centre, were 2.01 eV too high (62%). Against 46 measured levels of main-group defects in bulk crystals, placed in the middle of such stacks' channels, HSE06 gave a value for 43, and was 0.13 eV off on average (7% of the gap). That missed our marks, but beat predicting no change between like cases. Against 24 measured levels of transition metals placed likewise, HSE06 was 0.18 eV off on average (13% of the gap). That passed our check. Against 9 measured levels in insulators, which are less surely assigned, HSE06 gave a value for 7, and was 0.54 eV off on average (8% of the insulator's calculated gap), mostly too low. That missed our marks, but beat predicting no change between like cases. Against 36 measured valence offsets at insulators, HSE06 was 0.73 eV off on average (36% of their size), mostly too low. That missed our marks, but beat predicting no change between like cases. HSE06's isotropic hyperfine couplings were a median of 22% from 9 measured ones. That missed our marks, but beat predicting no change between like cases. For monoclinic HfO₂(001) on amorphous SiO₂, the HSE06 barrier for holes from monoclinic HfO₂ into amorphous SiO₂, as a mean over its interfaces, is 0.44 eV (43%) under the median of 2 laboratories' measurements."], "members": [{"member": "at a depth of 0.7 Å (O191, which was bonded to two Hf)", "note": "In HSE06 these two charges are never the lowest together. With the passivant: In HSE06's charge 0 and −1 the defect's rebonding has left Si161 short of a bond, about 4 Å away and 1.7 Å into the amorphous SiO₂ from interface 1, monoclinic HfO₂(001) under amorphous SiO₂. In charge 0 an unpaired electron is centred there. A carrier on such an atom counts as staying at the defect, but the place given and the model of the images don't follow it there. ", "HSE06": 5.07, "HISS": 5.74, "TASK": 4.56, "r²SCAN": 4.13}, {"member": "at a depth of 1.5 Å (O129, which was bonded to three Hf)", "note": "In HSE06 these two charges are never the lowest together. ", "HSE06": 5.14, "HISS": 5.82, "TASK": 4.85, "r²SCAN": 4.32}, {"member": "at a depth of 5.9 Å (O52, which was bonded to three Hf)", "HSE06": 5.45, "HISS": 6.2, "TASK": 5.17, "r²SCAN": 4.59}], "agreement": {"margin": 0.05, "HISS against HSE06": {"on_each_member's_sign": {"agree": 3, "disagree": 0}, "on_each_pair's_order": {"agree": 3, "disagree": 0}, "mean_difference": 0.7, "mean_absolute_difference_as_percent_of_the_mean_size": 13.4, "mean_absolute_difference_in_changes_between_members_as_percent_of_their_mean_size": 21.1}, "TASK against HSE06": {"on_each_member's_sign": {"agree": 3, "disagree": 0}, "on_each_pair's_order": {"agree": 3, "disagree": 0}, "mean_difference": -0.36, "mean_absolute_difference_as_percent_of_the_mean_size": 6.9, "mean_absolute_difference_in_changes_between_members_as_percent_of_their_mean_size": 60.5}, "r²SCAN against HSE06": {"on_each_member's_sign": {"agree": 3, "disagree": 0}, "on_each_pair's_order": {"agree": 3, "disagree": 0}, "mean_difference": -0.873, "mean_absolute_difference_as_percent_of_the_mean_size": 16.7, "mean_absolute_difference_in_changes_between_members_as_percent_of_their_mean_size": 31.6}}}, {"quantity": "the level +1/−1 with the passivant, in eV over the valence edge of monoclinic HfO₂", "methods_and_checks": ["Plane-wave PAW DFT, with waves that fade out about a cutoff of 510 eV and end at 561, the one k-point (¼, ¼, ¼) and 0.01 eV of Gaussian smearing. The meta-GGA r²SCAN and the screened hybrid HSE06 each relaxed all the atoms, at a fixed lattice. The learned potential PET-MAD proposed the forms. Each defect is in its lowest held charge, and a group such as OH is whole unless a note says otherwise. A layer's band edges are calculated apart, in the same functional on a k-mesh, and lined up by the potential at its inner atoms. They are the bulk material's, and lack a thin layer's confinement, though a monolayer's are those of the lone sheet. A crystal's have r²SCAN's shift from spin–orbit coupling, which nothing else has, and a glass's lie in the tails of its bands. Against 10 measured activation energies of H₂'s reaction with dangling bonds and of the H's loss, with zero-point terms, HSE06 was 0.35 eV off on average (16% of their size). That missed our marks, but beat predicting no change between like cases. The others' mean misses were: HISS 0.36 eV (17%), r²SCAN 0.39 eV (18%). At the Si and Ge of a channel, its barriers counted from H₂ in the gas were on average 0.33 eV too low (21%), and its energies to free an H atom 0.48 eV too high (18%). Some of the measured barriers count from H₂ dissolved in the oxide, which could move that first error by 0.1 eV (6%) either way. Those are all in Si, SiGe, SiC or SiO₂, and no other material's, passivant's or step's energy was checked. r²SCAN's anharmonic X–H stretches were on average 2.6% from 12 measured ones, some of them on free surfaces. That failed our check, as it did no better between like cases than predicting no change. Against 10 measured levels of dangling bonds at Si and SiC under SiO₂, HSE06 was 0.58 eV off on average (28% of the gap). That failed our check, as it did no better between like cases than predicting no change. On Si its +1/0 levels were on average 0.31 eV too low (28%), and its 0/−1 levels 0.13 eV too high (12%). On SiC those of a C adatom over a second-layer C, which may not be the measured centre, were 2.01 eV too high (62%). Against 46 measured levels of main-group defects in bulk crystals, placed in the middle of such stacks' channels, HSE06 gave a value for 43, and was 0.13 eV off on average (7% of the gap). That missed our marks, but beat predicting no change between like cases. Against 24 measured levels of transition metals placed likewise, HSE06 was 0.18 eV off on average (13% of the gap). That passed our check. Against 9 measured levels in insulators, which are less surely assigned, HSE06 gave a value for 7, and was 0.54 eV off on average (8% of the insulator's calculated gap), mostly too low. That missed our marks, but beat predicting no change between like cases. Against 36 measured valence offsets at insulators, HSE06 was 0.73 eV off on average (36% of their size), mostly too low. That missed our marks, but beat predicting no change between like cases. HSE06's isotropic hyperfine couplings were a median of 22% from 9 measured ones. That missed our marks, but beat predicting no change between like cases. For monoclinic HfO₂(001) on amorphous SiO₂, the HSE06 barrier for holes from monoclinic HfO₂ into amorphous SiO₂, as a mean over its interfaces, is 0.44 eV (43%) under the median of 2 laboratories' measurements."], "members": [{"member": "at a depth of 0.7 Å (O191, which was bonded to two Hf)", "note": "With the passivant: In HSE06's charge 0 and −1 the defect's rebonding has left Si161 short of a bond, about 4 Å away and 1.7 Å into the amorphous SiO₂ from interface 1, monoclinic HfO₂(001) under amorphous SiO₂. In charge 0 an unpaired electron is centred there. A carrier on such an atom counts as staying at the defect, but the place given and the model of the images don't follow it there. ", "HSE06": 4.81, "HISS": 5.57, "TASK": 4.55, "r²SCAN": 3.99}, {"member": "at a depth of 1.5 Å (O129, which was bonded to three Hf)", "HSE06": 4.92, "HISS": 5.64, "TASK": 4.68, "r²SCAN": 4.09}], "agreement": {"margin": 0.05, "HISS against HSE06": {"on_each_member's_sign": {"agree": 2, "disagree": 0}, "on_each_pair's_order": {"agree": 1, "disagree": 0}, "mean_difference": 0.74, "mean_absolute_difference_as_percent_of_the_mean_size": 15.2, "mean_absolute_difference_in_changes_between_members_as_percent_of_their_mean_size": 36.4}, "TASK against HSE06": {"on_each_member's_sign": {"agree": 2, "disagree": 0}, "on_each_pair's_order": {"agree": 1, "disagree": 0}, "mean_difference": -0.25, "mean_absolute_difference_as_percent_of_the_mean_size": 5.1, "mean_absolute_difference_in_changes_between_members_as_percent_of_their_mean_size": 18.2}, "r²SCAN against HSE06": {"on_each_member's_sign": {"agree": 2, "disagree": 0}, "on_each_pair's_order": {"agree": 1, "disagree": 0}, "mean_difference": -0.825, "mean_absolute_difference_as_percent_of_the_mean_size": 17.0, "mean_absolute_difference_in_changes_between_members_as_percent_of_their_mean_size": 9.1}}}, {"quantity": "the level 0/−1 with the passivant, in eV over the valence edge of monoclinic HfO₂", "methods_and_checks": ["Plane-wave PAW DFT, with waves that fade out about a cutoff of 510 eV and end at 561, the one k-point (¼, ¼, ¼) and 0.01 eV of Gaussian smearing. The meta-GGA r²SCAN and the screened hybrid HSE06 each relaxed all the atoms, at a fixed lattice. The learned potential PET-MAD proposed the forms. Each defect is in its lowest held charge, and a group such as OH is whole unless a note says otherwise. A layer's band edges are calculated apart, in the same functional on a k-mesh, and lined up by the potential at its inner atoms. They are the bulk material's, and lack a thin layer's confinement, though a monolayer's are those of the lone sheet. A crystal's have r²SCAN's shift from spin–orbit coupling, which nothing else has, and a glass's lie in the tails of its bands. Against 10 measured activation energies of H₂'s reaction with dangling bonds and of the H's loss, with zero-point terms, HSE06 was 0.35 eV off on average (16% of their size). That missed our marks, but beat predicting no change between like cases. The others' mean misses were: HISS 0.36 eV (17%), r²SCAN 0.39 eV (18%). At the Si and Ge of a channel, its barriers counted from H₂ in the gas were on average 0.33 eV too low (21%), and its energies to free an H atom 0.48 eV too high (18%). Some of the measured barriers count from H₂ dissolved in the oxide, which could move that first error by 0.1 eV (6%) either way. Those are all in Si, SiGe, SiC or SiO₂, and no other material's, passivant's or step's energy was checked. r²SCAN's anharmonic X–H stretches were on average 2.6% from 12 measured ones, some of them on free surfaces. That failed our check, as it did no better between like cases than predicting no change. Against 10 measured levels of dangling bonds at Si and SiC under SiO₂, HSE06 was 0.58 eV off on average (28% of the gap). That failed our check, as it did no better between like cases than predicting no change. On Si its +1/0 levels were on average 0.31 eV too low (28%), and its 0/−1 levels 0.13 eV too high (12%). On SiC those of a C adatom over a second-layer C, which may not be the measured centre, were 2.01 eV too high (62%). Against 46 measured levels of main-group defects in bulk crystals, placed in the middle of such stacks' channels, HSE06 gave a value for 43, and was 0.13 eV off on average (7% of the gap). That missed our marks, but beat predicting no change between like cases. Against 24 measured levels of transition metals placed likewise, HSE06 was 0.18 eV off on average (13% of the gap). That passed our check. Against 9 measured levels in insulators, which are less surely assigned, HSE06 gave a value for 7, and was 0.54 eV off on average (8% of the insulator's calculated gap), mostly too low. That missed our marks, but beat predicting no change between like cases. Against 36 measured valence offsets at insulators, HSE06 was 0.73 eV off on average (36% of their size), mostly too low. That missed our marks, but beat predicting no change between like cases. HSE06's isotropic hyperfine couplings were a median of 22% from 9 measured ones. That missed our marks, but beat predicting no change between like cases. For monoclinic HfO₂(001) on amorphous SiO₂, the HSE06 barrier for holes from monoclinic HfO₂ into amorphous SiO₂, as a mean over its interfaces, is 0.44 eV (43%) under the median of 2 laboratories' measurements."], "members": [{"member": "at a depth of 0.7 Å (O191, which was bonded to two Hf)", "note": "In HSE06 these two charges are never the lowest together. With the passivant: In HSE06's charge 0 and −1 the defect's rebonding has left Si161 short of a bond, about 4 Å away and 1.7 Å into the amorphous SiO₂ from interface 1, monoclinic HfO₂(001) under amorphous SiO₂. In charge 0 an unpaired electron is centred there. A carrier on such an atom counts as staying at the defect, but the place given and the model of the images don't follow it there. ", "HSE06": 4.56, "HISS": 5.4, "TASK": 4.54, "r²SCAN": 3.85}, {"member": "at a depth of 1.5 Å (O129, which was bonded to three Hf)", "note": "In HSE06 these two charges are never the lowest together. ", "HSE06": 4.7, "HISS": 5.46, "TASK": 4.52, "r²SCAN": 3.87}, {"member": "at a depth of 5.9 Å (O52, which was bonded to three Hf)", "HSE06": 5.56, "HISS": 6.36, "TASK": 5.31, "r²SCAN": 4.72}], "agreement": {"margin": 0.05, "HISS against HSE06": {"on_each_member's_sign": {"agree": 3, "disagree": 0}, "on_each_pair's_order": {"agree": 3, "disagree": 0}, "mean_difference": 0.8, "mean_absolute_difference_as_percent_of_the_mean_size": 16.2, "mean_absolute_difference_in_changes_between_members_as_percent_of_their_mean_size": 8.0}, "TASK against HSE06": {"on_each_member's_sign": {"agree": 3, "disagree": 0}, "on_each_pair's_order": {"agree": 2, "disagree": 0, "too_close_to_tell": 1}, "mean_difference": -0.15, "mean_absolute_difference_as_percent_of_the_mean_size": 3.0, "mean_absolute_difference_in_changes_between_members_as_percent_of_their_mean_size": 23.0}, "r²SCAN against HSE06": {"on_each_member's_sign": {"agree": 3, "disagree": 0}, "on_each_pair's_order": {"agree": 2, "disagree": 0, "too_close_to_tell": 1}, "mean_difference": -0.793, "mean_absolute_difference_as_percent_of_the_mean_size": 16.1, "mean_absolute_difference_in_changes_between_members_as_percent_of_their_mean_size": 13.0}}}]}